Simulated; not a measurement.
{"formula": "FrCr(CO3)2", "space_group": "R-3", "property": "effective masses", "method": {"name": "r²SCAN+U without spin–orbit coupling or phonons, as the bare bands' conductivity masses, averaged over each edge's carriers at 300 K", "program": "Our DFT code and BoltzTraP2 26.3.1"}, "notes": ["A carrier's mass is the harmonic mean over directions.", "The distance to the next band is the least at one k-point, among the states within 0.1 eV of the edge.", "A density-of-states mass is that of one band with both spins which would hold as many carriers.", "The moments are held in their order, which a real crystal may have lost at 300 K. Another order, even of nearly the same energy, can halve or double a heavy mass.", "Values are capped at 50 mₑ. A heavier mass is only rough, and the interpolation's noise can make it far too light.", "These masses can depend strongly on the U, and with the same U two codes differed by a quarter in one of our tests. Real carriers in such a crystal may hop as small polarons, which are left out.", "Coordinates of k are in the reciprocal axes of the conventional cell.", "The remaining notes are on the crystal's structure and ground state.", "Nearly all the compounds of Fr from which the hull is built are copies of like elements' compounds, so a missing competing phase is likelier than usual.", "In our tests on oxides, the gap in r²SCAN with a U missed measured ones by 0.5 eV on average, and was about as often too wide as too narrow.", "r²SCAN+U can choose the wrong magnetic order, or give one to a crystal that really has none."], "caution": "Some of these results are doubtful; see the notes after them.", "values": {"electron_mass_mₑ": 3.9, "electron_masses_by_direction_mₑ": {"in the ab plane": 2.6, "along c": "over 50"}, "electron_density_of_states_mass_mₑ": 6.6, "effective_density_of_conduction_states_at_300_K_per_cm3": 4.3e+20, "conduction_bottom_at": "zone-boundary point k = (0, 0.5, 1)", "distance_to_the_next_conduction_band_of_its_spin_eV": 0.37, "distance_to_the_conduction_bottom_of_the_other_spin_eV": 0.7, "hole_mass_mₑ": 6.1, "hole_masses_by_direction_mₑ": {"in the ab plane": 4.5, "along c": 24}, "hole_density_of_states_mass_mₑ": 12, "effective_density_of_valence_states_at_300_K_per_cm3": 1e+21, "valence_top_at": "near k = (0.31, 0.24, 1.5)", "distance_to_the_next_valence_band_of_its_spin_eV": 0.0, "distance_to_the_valence_top_of_the_other_spin_eV": 0.49}, "structure": {"cell": {"a": 4.805, "c": 21.226}, "sites": [["Fr", "3a", 0, 0, 0], ["Cr", "3b", 0, 0, 0.5], ["C", "6c", 0, 0, 0.2178], ["O", "18f", 0.0443, 0.4287, 0.8867]], "relaxed_in": "r²SCAN+U (U = 1 eV on Cr)", "starting_structure": "a guess, made by putting other elements into another crystal's structure, with its cell estimated from like compounds, by learned potentials and a fit to DFT's volumes"}, "ground_state": {"method": "r²SCAN+U", "program": "our DFT code", "energy_above_hull_meV_per_atom": 0, "magnetic_order": "ferromagnetic", "kind_of_order_is_decided_in_this_method": false}, "repeats": [{"of": "a calculation of effective masses", "report": ["Carrier masses, on the structure that our DFT code relaxed, by BoltzTraP2 on VASP's bands in r²SCAN+U without spin–orbit coupling, whose gap is 3.27 eV. They are averaged over the carriers in all of a band edge's valleys at 300 K, with one relaxation time. Below, k is in the reciprocal axes of the conventional cell.", "Electrons, whose edge lies at the zone-boundary point k = (0, 0.5, 1): 2.53 mₑ in the ab plane and 87 along c, with a harmonic mean of 3.74. Their density-of-states mass, that of one band with both spins which would hold as many carriers as all their valleys do, is 6.32 mₑ. At the edge's own wavevector, the next band of its spin lies 0.75 eV higher. Among the states within 0.1 eV of the edge, that vertical distance falls to about 0.39 eV. The other spin's edge lies about 0.60 eV higher.", "Holes, whose edge lies at a point near k = (0.26, 0.26, 1.5): 4.71 mₑ in the ab plane and 22.8 along c, with a harmonic mean of 6.40. Their density-of-states mass, that of one band with both spins which would hold as many carriers as all their valleys do, is 12.6 mₑ. At the edge's own wavevector, the next band of its spin lies 0.09 eV lower. Among the states within 0.1 eV of the edge, that vertical distance falls to zero. The other spin's edge lies about 0.51 eV lower.", "A mass over 50 mₑ is only rough, and the interpolation's noise can make it far too light.", "Each run chooses its own uniform k-mesh, which here has 392 points, so part of any difference from another run may be the mesh's.", "These masses can depend strongly on the U, and with the same U two codes differed by a quarter in one of our tests. Real carriers in such a crystal may hop as small polarons, which are left out."], "run_times": {"this_calculation": ["Our DFT code, r²SCAN+U single point (10 atoms, 81 k-points, spin-polarised): 29 s on 4 vCPUs (Intel Xeon).", "BoltzTraP2, band interpolation and Boltzmann transport (10 atoms, 5 bands, 601 irreducible k-points): 8 s on 4 vCPUs (AMD EPYC)."]}}], "notes_on_the_results": {"notes": ["Electrons, whose edge lies at the zone-boundary point k = (0, 0.5, 1): 2.62 mₑ in the ab plane and 110 along c, with a harmonic mean of 3.88. Their density-of-states mass, that of one band with both spins which would hold as many carriers as all their valleys do, is 6.60 mₑ. At the edge's own wavevector, the next band of its spin lies 0.72 eV higher. Among the states within 0.1 eV of the edge, that vertical distance falls to about 0.37 eV. The other spin's edge lies about 0.70 eV higher.", "The remaining notes are on the crystal's structure and ground state.", "The magnetic order is undecided, since the lowest states are too close to rank with confidence."], "on_the_method": {"known_error": "We have no test on magnets or on bands as narrow as its electrons' and holes', whose masses depend strongly on the functional and the U, and whose real carriers often hop as small polarons."}}, "run_times": {"this_property": ["Our DFT code, r²SCAN+U single point with band energies, 6 runs (10 atoms, 338 k-points, spin-polarised): from 19 s (bands at 68 k-points) to 29 s (bands at 320 k-points) on 16 vCPUs (AMD EPYC), summing to 2.5 min.", "BoltzTraP2, band interpolation and Boltzmann transport (10 atoms, 6 bands, 597 irreducible k-points): 8 s on 4 vCPUs (AMD EPYC).", "Together these used 40 vCPU-minutes."]}}